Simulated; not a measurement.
{"formula": "Cd2GeSiAs4", "space_group": "I-4", "property": "point defect", "of": {"defect": "In on Cd's site", "site": ["Cd", "2a", 0, 0, 0]}, "method": {"name": "r²SCAN+rVV10 supercell at one k-point, searched from several starting structures in PBEsol, corrected for its size, and set against HSE06's band edges", "program": "VASP 6.6.1, with our DFT code for the band edges and the permittivity, and pydefect 0.10.1 for the correction", "known_error": "Twenty donors' levels were 0.15 eV from measured ones on average, but the seven deeper than 0.1 eV were 0.4 off and the worst 1.4; formation energies were 0.5 eV off for Schottky and Frenkel pairs, nearly all in halides, and a like calculation of neutral oxygen vacancies was 0.8 eV off."}, "notes": ["Charges from +1 to −1 were calculated, in a supercell of 48 atoms whose images lie 10.9 Å apart. There, at one mean-value k-point, away from Γ, VASP relaxed eleven defect structures with PBEsol, and then, with r²SCAN+rVV10, the best at each charge that the defect held. A relaxation stops, often at its first step in the second functional, once it is predicted to gain under 4 meV more in the first or 8 meV in the second, and that gain is counted. One that runs out of steps may have up to 50 meV left. The size correction (after Kumagai and Oba) uses a static permittivity of 14.9 to 15.0 by axis. Of two sites it is on the one that is lowest at a charge of +1, by 0.02 eV in PBEsol. Its other charges were started only there, and on another site its levels may differ.", "Only the nearest neighbours are listed, so longer bonds may be left out."], "caution": "Some of these results are doubtful; see the notes after them.", "structure": {"cell": {"a": 5.927, "c": 11.061}, "sites": [["Cd", "2a", 0, 0, 0], ["Cd", "2c", 0, 0.5, 0.25], ["Ge", "2b", 0, 0, 0.5], ["Si", "2d", 0, 0.5, 0.75], ["As", "8g", 0.2158, 0.2557, 0.6278]], "relaxed_in": "r²SCAN+rVV10", "starting_structure": "a calculated one from the Open Quantum Materials Database"}, "values": {"host_band_gap_eV": 1.01, "stable_charges": [1, 0], "transition_levels": [{"charges": "+1/0", "above_valence_band_eV": 1.0, "below_conduction_band_eV": 0.01, "kind": "shallow donor"}], "formation_energy_with_fermi_level_at_valence_band_top_eV": {"+1": -0.24, "0": 0.77}, "formation_energy_with_fermi_level_in_mid_gap_eV": 0.27, "growth_for_these_energies": {"favours_the_defect": "most", "chemical_potentials_from_elements_at_0_K_eV": {"In": -0.61, "Cd": -0.31}, "in_equilibrium_with": ["solid CdSiAs₂ from the Materials Project", "solid GeAs from the Materials Project", "solid InAs from the Materials Project"]}}, "ground_state": {"method": "r²SCAN+rVV10", "program": "our DFT code", "energy_above_hull_meV_per_atom": 0, "magnetic_order": "none"}, "notes_on_the_results": {"notes": ["Aligned by the mean electrostatic potential, HSE06's valence-band top lies 0.16 eV below r²SCAN+rVV10's, and its conduction-band bottom 0.20 eV above r²SCAN+rVV10's, whose gap is 0.65 eV with the supercell's settings. Unless it is said below, a deep level stays put while those edges move, so its depth changes by that edge's shift.", "The level (+1/0) is shallow: no deeper state of its electron was found by a search that began in PBEsol, and a hydrogen-like model with a calculated band mass of 0.078 free-electron masses binds it by under 0.01 eV.", "At a charge of +1, it has 4 As at 2.64 Å, where Cd had 4 As at 2.63 Å.", "At a charge of −1 the extra electrons spread widely from each of the search's usual starting structures that settled in PBEsol, whose conduction band lies too low. So three distorted starting structures were relaxed again at a k-point where that band lies 0.14 eV higher. The lowest structure that kept those electrons localised wasn't the best at that charge back at the usual k-point. A DX centre isn't ruled out.", "With the Fermi level at the valence-band top, the formation energy is 3.30 eV at a charge of −1. By these runs that charge is never stable, and in a larger cell the defect may not keep it.", "With the Fermi level less than 0.24 eV above the valence-band top its energy is below zero, so it would form until it had pushed the Fermi level back.", "The remaining notes are on the crystal's structure and ground state.", "At its size, the gap in r²SCAN+rVV10 is typically 20 to 40% too narrow, by our tests, and can be under half the real one."]}, "run_times": {"this_property": ["Our DFT code, r²SCAN single point, 2 runs (8 atoms): 8 s (4×4×4 k-mesh) and 16 s (200 k-points) on 4 vCPUs (AMD EPYC).", "Our DFT code, r²SCAN single point with band energies, 3 runs (8 atoms): from 13 s (128 k-points, bands at 3 k-points) to 30 s (128 k-points, bands at 97 k-points) on 4 vCPUs (AMD EPYC), summing to 56 s.", "Our DFT code, HSE06 single point with band energies (8 atoms, 75 k-points, bands at 2 k-points): 71 s on 16 vCPUs (AMD EPYC).", "Our DFT code, r²SCAN DFPT Γ-point phonons, permittivity and Born charges with their ground state (8 atoms, 200 k-points, further k-points of its own for the field's response): 2.4 min on 16 vCPUs (AMD EPYC).", "pydefect, finite-size charge corrections, 11 runs: 2 to 3 s each on 4 vCPUs (AMD EPYC), summing to 30 s.", "Its runs, timed or not, include those on the perfect crystal, and any on an element, but not those behind its hull of competing phases."]}}